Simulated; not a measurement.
{"formula": "GeV4Se4S4", "space_group": "F-43m", "property": "band gap", "method": {"name": "HSE06, without phonons or spin–orbit coupling", "program": "dft", "known_error": "In our tests HSE06 left no gap in two magnets that are measured to have one of about 1 eV or more."}, "notes": ["The calculation keeps the crystal's symmetry, so it could miss a gap that needs orbitals or charges to order, or atoms to pair.", "The remaining notes are on the crystal's structure and ground state.", "Without a U, r²SCAN can turn an insulating sulfide or selenide with moments into a metal, as r²SCAN did GaV₄S₈ in our tests, though most such metals had no gap in HSE06 either.", "r²SCAN can give a metal moments that are too large, or that the real one lacks, and can choose the wrong order."], "caution": "Some of these results are doubtful; see the notes after them.", "structure": {"cell": {"a": 10.05}, "sites": [["Ge", "4a", 0, 0, 0], ["V", "16e", 0.3866, 0.3866, 0.3866], ["Se", "16e", 0.6295, 0.6295, 0.6295], ["S", "16e", 0.1368, 0.1368, 0.1368]], "relaxed_in": "r²SCAN", "starting_structure": "a calculated one from the Open Quantum Materials Database"}, "values": {"band_gap_eV": 0.0}, "ground_state": {"method": "r²SCAN", "program": "dft", "energy_above_hull_meV_per_atom": 74, "band_gap_eV": 0.0, "magnetic_order": "ferromagnetic"}, "notes_on_the_results": {"notes": ["Neither spin has a gap at the Fermi level in HSE06.", "HSE06's state is the lower of two that were found with the d or f orbitals filled differently, by 7 meV per atom.", "The remaining notes are on the crystal's structure and ground state.", "A distortion to a lower symmetry strains the crystal by up to 0.8% and shifts atoms by up to 0.06 Å, which is averaged out in the structure that is given."]}, "run_times": {"this_property": ["HSE06 single point with band energies (13 atoms, 75 k-points, bands at 8 k-points, spin-polarised): 7.3 min on 16 vCPUs (AMD EPYC).", "PBEsol+U single point, 3 runs (13 atoms, 2×2×2 k-mesh, spin-polarised): 11 to 69 s each on 4 vCPUs (Intel Xeon), summing to 95 s.", "PBEsol+U search for the lowest filling of the orbitals (13 atoms, 2×2×2 k-mesh, spin-polarised, light settings): 5.2 min on 4 vCPUs (Intel Xeon).", "PBEsol+U single point (13 atoms, 2×2×2 k-mesh, spin-polarised): 9 s on 4 vCPUs (Intel Xeon).", "HSE06 single point with band energies (13 atoms, 75 k-points, bands at 8 k-points, spin-polarised): 5.1 min on 16 vCPUs (Intel Xeon).", "Together these used 3.8 vCPU-hours."]}}